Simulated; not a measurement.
{"material": "amorphous SiO₂/largely crystalline HfO₂ with an oxide layer of Sn, at 3.6×10¹⁴ cations/cm²", "family": "thinner and thicker dipole layers between amorphous silica and largely crystalline hafnia", "design": {"dopant": "Sn", "codopant": null, "share": 50, "cations": 4}, "added_cations_1e14_per_cm2": {"Sn": 3.63}, "method": "Learned potentials made this structure. NEP89 quenched the two films, and PET-MAD relaxed them, and then, with every mass set to 25 u, melted the middle of the stack at 5000 K, held it at 3200 K for 4.5 ps, cooled it to 1400 K in 9 ps and then to 100 K, and relaxed it. r²SCAN at 500 eV (PAW, Γ point, dipole correction) then relaxed it for up to 12 steps, towards 0.12 eV/Å. Atoms tagged 0 stayed where the potentials put them, and those tagged 2 moved as one body. The undoped stacks' and crystalline oxides' values were calculated beforehand in the DFT code, with the same PAW files. A threshold shift is the vacuum step of a blank, which is the same stack with a layer of HfO₂, less this stack's. The blank's layer has as many cations as this one. What HSE06 adds to the blank is taken from a blank with eight. No cell was tested for whether bonds still join the silica to the hafnia.", "check_against_measurements": "At this dose the method failed its check. With La, Al and Y, mean shifts from the blank were 0.165 V off, where predicting no shift gives 0.166, though the three came out in the measured order. From the stack with no layer, which wasn't the check's zero, they were 0.05 V off. The measured values were interpolated or scaled from other doses, and the other elements and quantities are unchecked at this one. No measured shift was compared for Sn.", "limits": "There is no silicon channel, gate metal or fixed charge, and the layer was put at the interface by hand. The potentials have no explicit long-range electrostatics. PET-MAD's energies favour large dipoles more than r²SCAN's do, so it probably exaggerates differences between layers. The slab's free faces can set its gap. The melt's height is fixed by an assumed volume for each oxide, which the added thickness mostly repeats.", "note": "This is one small glass. Its step scatters from glass to glass by 0.6 to 1.2 V, depending on the layer, so only the mean of many is a prediction. A state's shares are as the DFT code divides it among the atoms, and another division would give other shares.", "zero_of_the_shifts": "The blank only adds HfO₂ to HfO₂, which should shift nothing, yet its vacuum step lies 0.21 ± 0.05 V from that of the stack with no layer, for an unknown cause. So the zero of these shifts is unsure by about that much, and those from the blank were mostly more negative than the measured ones. This layer's mean shift is negative from the blank and positive from the stack with no layer, so the calculation doesn't show which way it moves a threshold.", "threshold_shift_of_all_cells_V": {"mean": -0.082, "standard_error": 0.066, "cells": 118, "mean_from_the_stack_with_no_layer": 0.111}, "r2SCAN": {"vacuum_step_hafnia_less_silica_eV": -2.493, "slab_gap_eV": 2.332, "highest_filled_state_shares": {"O": 0.96, "Si": 0.04, "Hf": 0.0, "Sn": 0.0}, "lowest_empty_state_shares": {"O": 0.58, "Si": 0.02, "Hf": 0.1, "Sn": 0.3}, "threshold_shift_V": 0.501, "largest_force_left_eV_per_angstrom": 0.147, "dopants": {"Sn": {"effective_coordination_number": 4.05, "oxygen_bond_angstrom": 2.028, "share_of_its_oxygens_on_Si": 0.4, "share_of_its_oxygens_on_Hf": 0.67}}, "Si_O_Si_bridges": 43, "oxygens_on_one_Si": 10, "O_O_bonds": 1}, "structure_from_the_learned_potentials": {"cell_angstrom": [10.5, 10.5, 28.0], "elements": "O O O Si O Si O Si O O O Si Si O Si O Si O O Si O O O Si Si O O O Si Si O Si O Si O Si O Si O Si O O Si O Si O O O O Si O O O O O O O O O O Si O Si O Si O O O O O Si O Hf Hf O Hf O O O O O O Hf O Hf Hf O Hf O Hf O O O O O Hf Hf Hf O O Hf O Hf O O O O Hf Hf O O O Hf O O O Hf O O Hf O O O Hf O O O O O O Hf O Hf O O O Hf O O Hf O O Hf O O Sn O O O Sn O Sn Sn O O O", "tags": "111010011010001111101001000000111001010101100100101101010011110010001110222112122122121111221112111212121121212122121122212221212111212212121221111111111111", "positions_angstrom": [[2.5, 5.847, 9.98], [6.272, 0.591, 11.41], [4.331, 0.292, 9.762], [3.048, 6.274, 8.518], [5.586, 5.421, 9.546], [3.704, 4.766, 6.053], [3.866, 1.414, 7.563], [4.66, 0.533, 11.316], [2.428, 9.652, 16.866], [5.513, 8.206, 5.438], [6.248, 3.15, 10.892], [8.765, 9.824, 6.371], [5.03, 0.634, 8.38], [2.208, 0.648, 5.614], [4.411, 8.336, 12.557], [9.554, 8.561, 10.398], [5.619, 6.99, 9.06], [8.343, 7.579, 12.366], [8.296, 1.655, 9.981], [8.962, 6.721, 6.562], [6.669, 5.696, 11.855], [8.94, 5.704, 7.842], [10.147, 10.12, 5.526], [3.129, 5.852, 11.471], [7.987, 1.631, 8.357], [7.657, 6.452, 5.591], [0.04, 3.918, 8.999], [5.44, 9.821, 7.489], [5.764, 9.775, 5.882], [8.961, 4.293, 8.638], [4.01, 9.795, 12.082], [6.924, 7.3, 11.694], [0.406, 1.445, 9.122], [3.611, 1.467, 5.963], [2.461, 5.691, 5.45], [6.602, 4.683, 10.58], [8.666, 0.412, 7.561], [0.372, 3.434, 13.036], [1.766, 6.825, 7.697], [0.485, 10.324, 9.116], [6.324, 6.992, 7.636], [8.099, 4.598, 9.958], [3.02, 3.074, 11.755], [6.371, 1.542, 8.43], [6.106, 6.777, 6.03], [1.584, 7.248, 15.516], [8.414, 3.063, 7.708], [5.112, 5.533, 5.627], [1.035, 10.062, 10.657], [1.471, 6.856, 6.088], [6.522, 7.767, 10.172], [9.521, 9.521, 9.287], [4.819, 0.511, 5.286], [3.908, 4.429, 11.659], [8.879, 8.308, 6.967], [3.998, 1.83, 11.976], [3.632, 4.993, 7.673], [3.628, 3.132, 5.64], [2.149, 5.868, 12.711], [10.406, 3.061, 11.498], [10.457, 9.247, 11.639], [4.11, 7.143, 11.52], [1.202, 9.896, 6.033], [1.726, 8.403, 5.553], [7.243, 1.886, 11.217], [1.096, 9.805, 7.637], [4.09, 7.516, 8.716], [7.354, 10.024, 5.554], [7.912, 2.142, 12.629], [2.198, 2.899, 10.361], [0.613, 2.8, 10.028], [10.402, 6.494, 5.82], [4.203, 9.297, 22.28], [9.46, 9.292, 22.292], [5.35, 0.544, 22.714], [0.584, 7.059, 17.356], [9.599, 5.785, 16.785], [0.424, 2.292, 20.895], [7.458, 0.124, 14.78], [5.676, 5.796, 20.895], [5.346, 4.047, 22.709], [1.972, 7.602, 18.886], [4.199, 5.794, 22.279], [8.206, 2.293, 20.709], [6.56, 0.437, 16.643], [1.541, 0.544, 21.177], [3.981, 4.108, 18.446], [8.359, 2.23, 14.512], [4.625, 7.802, 18.824], [8.405, 5.574, 18.588], [0.427, 9.294, 20.897], [8.201, 5.796, 20.708], [1.766, 0.249, 19.114], [7.066, 5.83, 17.038], [4.247, 6.678, 16.663], [1.536, 7.543, 21.173], [6.132, 7.653, 17.266], [5.174, 2.491, 18.626], [7.069, 7.616, 15.205], [2.91, 0.549, 22.652], [3.476, 9.535, 18.697], [0.103, 7.539, 22.707], [0.771, 0.336, 17.492], [5.346, 7.545, 22.71], [9.548, 7.429, 14.64], [1.004, 2.192, 16.988], [8.164, 0.545, 22.67], [3.461, 6.064, 18.559], [4.201, 2.294, 22.282], [3.635, 8.073, 13.906], [2.949, 5.791, 20.69], [10.305, 9.004, 17.227], [1.537, 4.042, 21.174], [2.955, 9.305, 20.692], [1.771, 5.372, 17.669], [5.681, 9.297, 20.9], [8.551, 2.27, 18.586], [9.52, 3.965, 18.79], [2.906, 4.046, 22.648], [9.458, 2.29, 22.292], [0.421, 5.791, 20.892], [9.723, 7.179, 18.922], [8.161, 7.545, 22.665], [6.791, 4.045, 21.191], [0.103, 4.041, 22.709], [7.212, 7.483, 19.062], [2.954, 2.292, 20.691], [9.6, 0.506, 18.712], [2.907, 7.546, 22.642], [4.381, 0.685, 18.921], [8.852, 9.004, 18.722], [6.882, 1.009, 18.832], [9.455, 5.79, 22.291], [6.889, 3.809, 19.04], [8.16, 4.044, 22.665], [8.21, 9.302, 20.709], [8.23, 5.898, 15.314], [0.107, 0.542, 22.712], [7.493, 9.256, 17.333], [6.796, 0.546, 21.194], [5.016, 9.343, 16.553], [5.68, 2.295, 20.901], [6.791, 7.546, 21.192], [10.253, 2.414, 14.141], [5.353, 2.006, 16.739], [2.33, 3.648, 16.457], [1.987, 3.162, 13.016], [10.367, 4.91, 13.621], [7.777, 4.076, 14.77], [8.206, 8.888, 13.92], [9.515, 9.993, 12.769], [3.371, 8.252, 15.766], [0.709, 6.754, 13.68], [6.032, 8.26, 12.709], [8.17, 1.827, 16.621], [0.892, 8.2, 12.401]]}, "structure_after_r2SCAN": {"cell_angstrom": [10.5, 10.5, 28.0], "elements": "O O O Si O Si O Si O O O Si Si O Si O Si O O Si O O O Si Si O O O Si Si O Si O Si O Si O Si O Si O O Si O Si O O O O Si O O O O O O O O O O Si O Si O Si O O O O O Si O Hf Hf O Hf O O O O O O Hf O Hf Hf O Hf O Hf O O O O O Hf Hf Hf O O Hf O Hf O O O O Hf Hf O O O Hf O O O Hf O O Hf O O O Hf O O O O O O Hf O Hf O O O Hf O O Hf O O Hf O O Sn O O O Sn O Sn Sn O O O", "tags": "111010011010001111101001000000111001010101100100101101010011110010001110222112122122121111221112111212121121212122121122212221212111212212121221111111111111", "positions_angstrom": [[2.541, 5.803, 9.987], [6.333, 0.454, 11.31], [4.312, 0.233, 9.732], [3.048, 6.274, 8.518], [5.609, 5.334, 9.523], [3.704, 4.766, 6.053], [3.866, 1.414, 7.563], [4.728, 0.399, 11.264], [3.108, 8.85, 16.84], [5.513, 8.206, 5.438], [6.36, 3.032, 10.986], [8.765, 9.824, 6.371], [5.03, 0.634, 8.38], [2.208, 0.648, 5.614], [4.593, 8.192, 12.529], [9.641, 8.442, 10.354], [5.63, 6.925, 9.061], [8.51, 7.254, 12.285], [8.352, 1.616, 9.957], [8.962, 6.721, 6.562], [6.656, 5.545, 11.869], [8.94, 5.704, 7.842], [10.147, 10.12, 5.526], [3.294, 5.705, 11.408], [7.987, 1.631, 8.357], [7.657, 6.452, 5.591], [0.04, 3.918, 8.999], [5.44, 9.821, 7.489], [5.764, 9.775, 5.882], [8.961, 4.293, 8.638], [4.161, 9.624, 12.023], [7.036, 7.114, 11.675], [0.421, 1.385, 9.148], [3.611, 1.467, 5.963], [2.461, 5.691, 5.45], [6.603, 4.566, 10.576], [8.666, 0.412, 7.561], [0.503, 3.223, 12.998], [1.766, 6.825, 7.697], [0.517, 10.266, 9.126], [6.324, 6.992, 7.636], [8.104, 4.556, 9.962], [3.116, 2.945, 11.644], [6.371, 1.542, 8.43], [6.106, 6.777, 6.03], [2.131, 6.583, 15.451], [8.414, 3.063, 7.708], [5.112, 5.533, 5.627], [1.153, 9.9, 10.613], [1.471, 6.856, 6.088], [6.584, 7.638, 10.187], [9.54, 9.509, 9.353], [4.819, 0.511, 5.286], [4.051, 4.26, 11.483], [8.879, 8.308, 6.967], [4.049, 1.681, 11.935], [3.632, 4.993, 7.673], [3.628, 3.132, 5.64], [2.463, 5.599, 12.758], [10.467, 2.983, 11.474], [10.654, 8.982, 11.582], [4.256, 7.001, 11.504], [1.202, 9.896, 6.033], [1.726, 8.403, 5.553], [7.332, 1.734, 11.222], [1.096, 9.805, 7.637], [4.09, 7.516, 8.716], [7.354, 10.024, 5.554], [8.07, 1.753, 12.626], [2.236, 2.832, 10.287], [0.639, 2.766, 9.981], [10.402, 6.494, 5.82], [5.024, 8.485, 22.207], [10.28, 8.48, 22.219], [6.17, -0.268, 22.641], [1.269, 6.257, 17.317], [10.229, 5.124, 16.634], [1.244, 1.48, 20.823], [7.771, -0.477, 14.78], [6.496, 4.984, 20.822], [6.166, 3.234, 22.636], [2.69, 6.768, 18.845], [5.02, 4.981, 22.207], [9.026, 1.48, 20.636], [7.12, -0.304, 16.736], [2.362, -0.268, 21.105], [4.71, 3.353, 18.506], [8.69, 1.614, 14.465], [5.343, 6.938, 18.762], [9.104, 4.804, 18.47], [1.247, 8.481, 20.824], [9.022, 4.983, 20.636], [2.565, -0.511, 19.046], [7.728, 5.098, 16.97], [4.875, 5.917, 16.527], [2.356, 6.73, 21.101], [6.81, 6.887, 17.198], [5.855, 1.751, 18.662], [7.511, 6.882, 15.107], [3.73, -0.264, 22.58], [4.238, 8.724, 18.599], [0.924, 6.726, 22.634], [1.508, -0.461, 17.449], [6.166, 6.732, 22.638], [9.965, 7.109, 14.663], [1.673, 1.379, 16.827], [8.984, -0.268, 22.598], [4.148, 5.253, 18.452], [5.021, 1.481, 22.209], [3.79, 8.041, 13.896], [3.769, 4.978, 20.618], [11.035, 8.222, 17.206], [2.358, 3.23, 21.102], [3.775, 8.492, 20.62], [2.471, 4.558, 17.502], [6.502, 8.485, 20.828], [9.294, 1.491, 18.48], [10.248, 3.208, 18.614], [3.727, 3.233, 22.576], [10.278, 1.477, 22.219], [1.241, 4.979, 20.819], [10.426, 6.392, 18.862], [8.981, 6.732, 22.593], [7.612, 3.232, 21.118], [0.923, 3.229, 22.637], [7.943, 6.717, 18.992], [3.774, 1.479, 20.618], [10.346, -0.27, 18.645], [3.727, 6.734, 22.57], [5.213, -0.168, 18.823], [9.552, 8.23, 18.615], [7.661, 0.196, 18.821], [10.276, 4.978, 22.218], [7.638, 2.999, 18.979], [8.98, 3.231, 22.592], [9.03, 8.489, 20.637], [8.819, 5.246, 15.167], [0.928, -0.271, 22.64], [8.185, 8.473, 17.215], [7.616, -0.267, 21.122], [5.623, 8.577, 16.599], [6.5, 1.482, 20.829], [7.611, 6.733, 21.119], [10.524, 2.091, 14.05], [6.015, 1.332, 16.772], [2.842, 2.882, 16.157], [2.118, 3.038, 12.931], [10.518, 4.688, 13.66], [8.171, 3.445, 14.82], [8.537, 8.373, 13.924], [9.814, 9.612, 12.857], [3.989, 7.478, 15.687], [1.064, 6.533, 13.659], [6.203, 8.073, 12.746], [8.782, 1.076, 16.567], [1.084, 7.809, 12.178]]}, "run_times": ["melt and quench of 2 cells with the learned potential PET-MAD, 64 runs (156 atoms): 2,024 to 5,084 s each on 4 vCPUs (AMD EPYC, Intel Xeon).", "r²SCAN relaxation, 128 runs (156 atoms): 91 to 918 s each on 16 vCPUs (AMD EPYC, Intel Xeon).", "HSE06 single point, 4 runs (156 atoms): 401 to 711 s each on 16 vCPUs (AMD EPYC, Intel Xeon)."]}